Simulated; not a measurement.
{"formula": "Mn3I7Br", "space_group": "P3m1", "property": "plasma frequency and Fermi velocity", "method": {"name": "r²SCAN+U+rVV10 (U = 1.7 eV on Mn)", "program": "The DFT code and BoltzTraP2 26.3.1", "known_error": "In our tests on 28 metals, its plasma frequencies missed the measured ones by 13% in the median and were mostly too high, most of all in the magnets Fe and FeSn, at 1.7 and 2.6 times the measured."}, "notes": ["BoltzTraP2 interpolated the bands from 485 irreducible k-points. The sums over the Fermi surface are at 300 K, without spin–orbit coupling. The plasma frequency is Drude's, unscreened. All electrons are taken to have one mean free path λ, which isn't calculated. Correlations that make electrons heavier are left out.", "These figures depend on the U, and this method can leave a real Mott insulator metallic.", "These are the figures of the magnetic order that is given, and can change much with that order.", "The remaining notes are on the crystal's structure and ground state.", "r²SCAN+U+rVV10 can choose the wrong magnetic order, or give one to a crystal that really has none."], "caution": "The crystal's structure or ground state is in some doubt; see the notes after the results.", "values": {"plasma_frequency_eV": 1.2, "rms_fermi_velocity_1e5_m_per_s": 1.44, "resistivity_times_mean_free_path_1e-16_ohm_m2": 55.9, "lowest_plasma_frequency_eV": 1.01, "highest_plasma_frequency_eV": 1.28, "resistivity_times_mean_free_path_along_best_axis_1e-16_ohm_m2": 53.2, "resistivity_times_mean_free_path_along_worst_axis_1e-16_ohm_m2": 62.1, "spin_polarisation_of_current_percent": 100}, "structure": {"cell": {"a": 7.985, "c": 6.646}, "sites": [["Mn", "3d", 0.1693, 0.8307, 0], ["I", "1a", 0, 0, 0.2587], ["I", "3d", 0.4985, 0.5015, 0.2525], ["I", "3d", 0.8328, 0.1672, 0.7583], ["Br", "1b", "1/3", "2/3", 0.7755]], "relaxed_in": "r²SCAN+U+rVV10 (U = 1.7 eV on Mn)", "starting_structure": "a calculated one from the Alexandria database"}, "ground_state": {"method": "r²SCAN+U+rVV10", "program": "dft", "energy_above_hull_meV_per_atom": 96, "magnetic_order": "ferromagnetic"}, "notes_on_the_results": {"notes": ["The plasma frequency is 1.28 eV in the ab plane and 1.01 along c, with a root mean square of 1.20.", "The resistivity times λ is 53.2 × 10⁻¹⁶ Ω m² in the ab plane and 62.1 along c, with a harmonic mean of 55.9.", "The mean plasma frequency is 1.20 eV for the majority spin and 0.01 eV for the minority spin, which add in squares. In these sums the two spins have 0.88 and 0.00 states per eV and atom. With one relaxation time, the current's spin polarisation is 100%, in favour of the majority spin.", "The remaining notes are on the crystal's structure and ground state.", "The crystal comes out as a metal with its U, which suits insulators: a U favours moments, and an order of charges or orbitals that would open a gap can be missed."]}, "run_times": {"this_property": ["r²SCAN+U+rVV10 single point with band energies, 7 runs (11 atoms, 384 k-points, spin-polarised): from 26 s (bands at 31 k-points) to 1.9 min (bands at 320 k-points) on 16 vCPUs, summing to 9.9 min.", "BoltzTraP2, band interpolation and Boltzmann transport, 4 runs (11 atoms): from 2 s (14 bands, 31 irreducible k-points) to 7 s (15 bands, 485 irreducible k-points) on 4 vCPUs (AMD EPYC), summing to 15 s.", "Together these used 2.7 vCPU-hours."]}}